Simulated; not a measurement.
{"formula": "AgPbRhF6", "space_group": "P4_2nm", "property": "Bader charges", "method": {"name": "r²SCAN, with Bader's analysis of the density", "program": "our DFT code", "known_error": "In our tests on over 100 crystals, our DFT code's and VASP's mean charges of an element differed by 0.01 e in the median, and by about 0.3 e at most, in perchlorates, where our DFT code's match a calculation with all the electrons."}, "notes": ["A Bader charge is not an oxidation state: in a salt it's usually smaller, and in an alloy it also counts how the atoms share the space.", "Our own script averages the atoms' charges, and gives any maximum of the density on a bond between two like atoms of a non-metal or metalloid to those atoms.", "The values leave out spin–orbit coupling.", "The remaining notes are on the crystal's structure and ground state.", "r²SCAN puts Cu's and Ag's filled d levels too high, so such a compound's gap is typically 1 to 2 eV too narrow, and can close.", "With spin–orbit coupling a gap in r²SCAN is usually too narrow, so it needn't be nearer the real one than the gap without."], "values": {"mean_charges_e": {"Ag": 0.83, "Pb": 1.65, "Rh": 1.67, "F": -0.69}, "mean_basin_volumes_Å3": {"Ag": 20.4, "Pb": 22.5, "Rh": 12.3, "F": 15.2}}, "structure": {"cell": {"a": 5.261, "c": 10.597}, "sites": [["Ag", "2a", 0, 0, 0], ["Pb", "2a", 0, 0, 0.3245], ["Rh", "2a", 0, 0, 0.6626], ["F", "4c", 0.1767, 0.1767, 0.8036], ["F", "4c", 0.1801, 0.1801, 0.5237], ["F", "4c", 0.2327, 0.2327, 0.1631]], "relaxed_in": "r²SCAN", "starting_structure": "a calculated one from the Alexandria database"}, "ground_state": {"method": "r²SCAN", "program": "our DFT code", "energy_above_hull_meV_per_atom": 44, "magnetic_order": "none"}, "run_times": {"this_property": ["Our DFT code, r²SCAN single point with Bader charges (18 atoms, 128 k-points): 35 s on 4 vCPUs (Intel Xeon)."]}}